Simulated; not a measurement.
{"formula": "Fe10OF19", "space_group": "Amm2", "property": "Bader charges", "method": {"name": "r²SCAN+U (U = 2.5 eV on Fe), with Bader's analysis of the density", "program": "our DFT code", "known_error": "In our tests on over 100 crystals, our DFT code's and VASP's mean charges of an element differed by 0.01 e in the median, and by about 0.3 e at most, in perchlorates, where our DFT code's match a calculation with all the electrons."}, "notes": ["Sites are numbered by element in the order of the structure's list, and are given only where an element's atoms differ by 0.05 e or more.", "A Bader charge is not an oxidation state: in a salt it's usually smaller, and in an alloy it also counts how the atoms share the space.", "Our own script averages the atoms' charges, and gives any maximum of the density on a bond between two like atoms of a non-metal or metalloid to those atoms.", "The remaining notes are on the crystal's structure and ground state.", "In our tests on five chlorides and bromides, the gap in r²SCAN with a U was up to 1.5 eV too narrow. We have tested no fluoride, whose gap may be several eV too narrow.", "r²SCAN+U can choose the wrong magnetic order, or give one to a crystal that really has none."], "values": {"mean_charges_e": {"Fe": 1.65, "O": -1.23, "F": -0.8}, "charges_of_unlike_sites_e": {"Fe1": 2.03, "Fe2": 1.61, "Fe3": 1.59, "Fe4": 1.61, "Fe5": 1.61, "Fe6": 1.61}, "mean_basin_volumes_Å3": {"Fe": 9.6, "O": 14.0, "F": 13.4}}, "structure": {"cell": {"a": 16.276, "b": 6.745, "c": 6.63}, "sites": [["Fe", "2a", 0, 0, 0], ["Fe", "2b", 0.5, 0, 0.4616], ["Fe", "4c", 0.0925, 0, 0.4602], ["Fe", "4c", 0.1975, 0, 0.9608], ["Fe", "4c", 0.2969, 0, 0.4611], ["Fe", "4c", 0.3991, 0, 0.9615], ["O", "2a", 0, 0, 0.2744], ["F", "2a", 0, 0, 0.6937], ["F", "4c", 0.1924, 0, 0.6577], ["F", "4c", 0.1977, 0, 0.2614], ["F", "4c", 0.3988, 0, 0.2618], ["F", "4c", 0.3984, 0, 0.661], ["F", "4e", 0.5, 0.2014, 0.9614], ["F", "8f", 0.0947, 0.19, 0.9718], ["F", "8f", 0.298, 0.2012, 0.96]], "relaxed_in": "r²SCAN+U (U = 2.5 eV on Fe)", "starting_structure": "a calculated one from the Materials Project"}, "ground_state": {"method": "r²SCAN+U", "program": "our DFT code", "energy_above_hull_meV_per_atom": 14, "magnetic_order": "ferrimagnetic"}, "run_times": {"this_property": ["Our DFT code, r²SCAN+U single point with Bader charges (30 atoms, 120 k-points, spin-polarised): 2.8 min on 16 vCPUs (Intel Xeon)."]}}